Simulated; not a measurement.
{"formula": "IO2", "space_group": "P2_1/c", "property": "Bader charges", "method": {"name": "r²SCAN+rVV10, with Bader's analysis of the density", "program": "our DFT code", "known_error": "In our tests on over 100 crystals, our DFT code's and VASP's mean charges of an element differed by 0.01 e in the median, and by about 0.3 e at most, in perchlorates, where our DFT code's match a calculation with all the electrons."}, "notes": ["Sites are numbered by element in the order of the structure's list, and are given only where an element's atoms differ by 0.05 e or more.", "A Bader charge is not an oxidation state: in a salt it's usually smaller, and in an alloy it also counts how the atoms share the space.", "Our own script averages the atoms' charges, and gives any maximum of the density on a bond between two like atoms of a non-metal or metalloid to those atoms.", "The values leave out spin–orbit coupling.", "The remaining notes are on the crystal's structure and ground state.", "The gap in r²SCAN+rVV10 is typically 20 to 30% too narrow, by our tests."], "values": {"mean_charges_e": {"I": 2.17, "O": -1.09}, "charges_of_unlike_sites_e": {"I1": 1.65, "I2": 2.7, "O1": -1.11, "O2": -1.06, "O3": -1.06, "O4": -1.12}, "mean_basin_volumes_Å3": {"I": 19.3, "O": 14.1}}, "structure": {"cell": {"a": 7.663, "b": 6.682, "c": 8.267, "beta": 116.2}, "sites": [["I", "4e", 0.1381, 0.1305, 0.3106], ["I", "4e", 0.3234, 0.7433, 0.1398], ["O", "4e", 0.0588, 0.7428, 0.5067], ["O", "4e", 0.3098, 0.0516, 0.2097], ["O", "4e", 0.3148, 0.0482, 0.5528], ["O", "4e", 0.3199, 0.6492, 0.3415]], "relaxed_in": "r²SCAN+rVV10", "starting_structure": "a measured one from the Crystallography Open Database"}, "ground_state": {"method": "r²SCAN+rVV10", "program": "our DFT code", "energy_above_hull_meV_per_atom": 13, "magnetic_order": "none"}, "run_times": {"this_property": ["Our DFT code, r²SCAN+rVV10 single point with Bader charges (24 atoms, 120 k-points): 18 s on 16 vCPUs (AMD EPYC)."]}}